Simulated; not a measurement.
{"formula": "MgZn2Ga2", "space_group": "I4/mmm", "property": "Bader charges", "method": {"name": "r²SCAN, with Bader's analysis of the density", "program": "our DFT code", "known_error": "In our tests on over 100 crystals, our DFT code's and VASP's mean charges of an element differed by 0.01 e in the median, and by about 0.3 e at most, in perchlorates, where our DFT code's match a calculation with all the electrons."}, "notes": ["A Bader charge is not an oxidation state: in a salt it's usually smaller, and in an alloy it also counts how the atoms share the space.", "Our own script averages the atoms' charges, and gives any maximum of the density on a bond between two like atoms of a non-metal or metalloid to those atoms.", "Electrons between the atoms, as in an electride, count as an atom's unless the density has a maximum there."], "structure": {"cell": {"a": 3.852, "c": 11.677}, "sites": [["Mg", "2a", 0, 0, 0], ["Zn", "4e", 0, 0, 0.3975], ["Ga", "4d", 0, 0.5, 0.25]], "relaxed_in": "r²SCAN", "starting_structure": "a calculated one from the Alexandria database"}, "values": {"mean_charges_e": {"Mg": 1.57, "Zn": -0.63, "Ga": -0.16}, "mean_basin_volumes_Å3": {"Mg": 7.6, "Zn": 21.1, "Ga": 18.4}}, "ground_state": {"method": "r²SCAN", "program": "our DFT code", "energy_above_hull_meV_per_atom": 57, "magnetic_order": "none"}, "run_times": {"this_property": ["Our DFT code, r²SCAN single point with Bader charges (5 atoms, 972 k-points): 10 s on 4 vCPUs (AMD EPYC)."]}}